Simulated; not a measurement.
{"step": "H in the O vacancy + H on a nearby anion → the vacancy + H₂, in a cell of charge +2, on a path that also includes another move of the atoms", "site": "a vacancy of O", "place": "0.6 Å into the amorphous SiO₂ from interface 1, orthorhombic Hf₀.₅Zr₀.₅O₂(100) under amorphous SiO₂", "stack": "orthorhombic Hf₀.₅Zr₀.₅O₂(100) on amorphous SiO₂", "model": "The clean cell has 261 atoms and is 11.3 × 11.3 Å in the plane. It repeats 13 Å of orthorhombic Hf₀.₅Zr₀.₅O₂ and 13 Å of amorphous SiO₂, with no vacuum. The periodic stack has 13 Å of orthorhombic Hf₀.₅Zr₀.₅O₂(100), at its own lattice, and 13 Å of amorphous SiO₂, with two abrupt interfaces and no hydrogen. The crystal's longest axis is normal to the interfaces, so it is polarised along them, and not across them. The glass was melted and quenched between the crystal's faces, with springs to keep the crystal whole, on the learned potential NEP89, and then annealed on the learned potential PET-MAD, while a restraint kept the layers from polarising along the normal. This one was chosen from 8 that r²SCAN relaxed, by their energies, gaps, built-in fields and odd coordinations. It was made with Hf, of which Zr then replaced half, in an ordered pattern. r²SCAN aged it by keeping whichever of 252 local disturbances lowered it, and relaxed its atoms and its period. It is one model of many possible local structures.", "method": "Plane-wave PAW DFT in our DFT code, with waves that fade out about a cutoff of 510 eV and end at 561, the one k-point (¼, ¼, ¼) and 0.01 eV of Gaussian smearing. A model of springs sketched routes for this step, with its possible partners and the sides from which they meet. A learned potential followed those, and proposed 4 routes. The meta-GGA r²SCAN took a single point at each one's top, and relaxed the ends of each, with all atoms free in a fixed lattice. It ran a climbing-image nudged elastic band of five inner images on 3 of them, and the one with about the lowest top is given, with a preference for the named bonds and for low ends. The screened hybrid HSE06 then relaxed that route's ends and band again. The values in the double range-separated hybrid HISS are single points on HSE06's structures. A charge's periodic images are removed by this study's own solution of Komsa and Pasquarello's model for layered dielectrics. A band edge is the bulk's in the same functional, lined up by the potential in its layer. Every functional's start, top and end were solved with a search for lower electronic states. This is one step at one site of one model, and another mechanism can be lower. The energies have no vibrations, tunnelling or temperature.", "known_errors": "Against 10 measured activation energies of H₂'s reaction with dangling bonds and of the H's loss, with zero-point terms, HSE06 was 0.35 eV off on average (16% of their size). That missed our marks, but beat predicting no change between like cases. The others' mean misses were: HISS 0.36 eV (17%), r²SCAN 0.39 eV (18%). At the Si and Ge of a channel, its barriers counted from H₂ in the gas were on average 0.33 eV too low (21%), and its energies to free an H atom 0.48 eV too high (18%). Some of the measured barriers count from H₂ dissolved in the oxide, which could move that first error by 0.1 eV (6%) either way. Those are all in Si, SiGe, SiC or SiO₂, and no other material's, passivant's or step's energy was checked. In 162 cases drawn at random, a wider search from another seed found a top over 0.1 eV lower in r²SCAN for 11, by up to 1.05 eV (65% of its barrier). In 124 cases, VASP's r²SCAN barrier on the same structures differed by 0.01 eV on average (0.9%).", "notes": ["In HSE06 the path from the end has to climb at least 1.07 eV out of a well past the top, which is more than its barrier. So no rate is given that way.", "In HSE06 the path passes a well of at least 1.07 eV, so it is more than one step, and only one of its tops was climbed.", "In r²SCAN the path from the end has to climb at least 1.05 eV out of a well past the top, which is more than its barrier. So no rate is given that way.", "In r²SCAN the path passes a well of at least 1.05 eV, so it is more than one step, and only one of its tops was climbed.", "In r²SCAN another route's end, with the products placed otherwise, lies 0.21 eV under this one's, so the barrier from there is that much higher.", "The two paths differ in whether Hf48–H262 changes, so some of the functionals' spread may come from that."], "conventions": "The reaction energy is the end's less the start's. Each is this route's own local minimum, with the reactants or the products side by side, and their lowest form can lie well under it. Atoms keep their numbers in the clean stack, but for added ones and the site's own H, which follow those, and z runs across the layers. Each near atom is given in one periodic image, so a bond may cross the cell's edge. An IAO charge is an atom's charge in our DFT code's intrinsic atomic orbitals. This thin cell's gap is wider than the bulk's, so it can hold a carrier on atoms that it would leave in a thick layer.", "bonds_in_HSE06": {"broken": ["Zr31–O130", "Zr42–O199", "Hf48–O250", "Si154–H262", "O197–H263"], "formed": ["Zr42–O197", "Si154–O254", "H262–H263"]}, "reaction_energy_eV": {"HSE06": 1.7, "HISS": 1.79, "r²SCAN": 1.6}, "paths": {"HSE06": {"distance_along_it_angstrom": [0.0, 2.38, 4.14, 6.35, 7.91, 10.0, 11.57], "uncorrected_energy_eV": [0.0, 0.57, 1.99, 0.92, 1.9, 2.18, 1.62], "lengths_angstrom": {"Zr31–O130": [2.83, 2.84, 2.91, 3.07, 2.93, 3.02, 3.14], "Zr42–O197": [3.08, 3.49, 3.35, 2.63, 3.21, 3.13, 2.47], "Zr42–O199": [2.5, 2.53, 2.68, 3.01, 2.72, 2.91, 3.2], "Hf48–O250": [2.51, 3.63, 3.57, 3.29, 3.54, 3.52, 3.14], "Hf48–H262": [2.82, 3.1, 3.16, 2.66, 3.15, 3.03, 2.48], "Si154–O254": [3.5, 3.52, 3.46, 3.27, 3.37, 2.45, 1.79], "Si154–H262": [1.46, 1.46, 1.86, 3.28, 2.29, 2.04, 2.99], "O197–H263": [0.96, 0.97, 2.2, 2.64, 2.4, 2.58, 2.71], "H262–H263": [3.36, 1.67, 0.79, 0.75, 0.75, 0.76, 0.75]}}, "r²SCAN": {"distance_along_it_angstrom": [0.0, 2.06, 3.81, 5.83, 7.14, 9.09, 10.26], "uncorrected_energy_eV": [0.0, 0.39, 1.94, 1.04, 0.9, 2.13, 1.53], "lengths_angstrom": {"Zr31–O130": [2.82, 2.8, 2.83, 2.89, 3.11, 3.1, 3.14], "Zr42–O197": [3.06, 3.44, 3.47, 3.03, 2.49, 2.56, 2.45], "Zr42–O199": [2.47, 2.46, 2.53, 2.62, 3.12, 3.1, 3.18], "Hf48–O250": [2.5, 3.52, 3.61, 3.44, 3.17, 3.17, 3.0], "Hf48–H262": [2.81, 3.01, 3.14, 2.96, 2.56, 2.6, 2.46], "Si154–O254": [3.49, 3.53, 3.36, 3.24, 3.22, 2.72, 1.79], "Si154–H262": [1.46, 1.46, 1.76, 2.91, 3.33, 2.62, 2.98], "O197–H263": [0.96, 0.97, 1.88, 2.47, 2.7, 2.74, 2.76], "H262–H263": [3.37, 1.96, 0.79, 0.74, 0.75, 0.75, 0.75]}}}, "hydrogen's_vibrations_in_r²SCAN": {"moving_atoms_with_all_others_held": ["H262", "H263"], "harmonic_modes_per_cm": {"start": [343, 850, 887, 941, 2252, 3678], "top": [307, 379, 415, 426, 751, 4242], "end": [380, 399, 429, 437, 745, 4270]}, "note": "The top's unstable mode needs atoms that are held here, so it isn't among these, and the top's zero-point term keeps a mode too many.", "zero_point_energy_to_add_eV": {"barrier": {"H": -0.151, "D": -0.107}, "reverse_barrier": {"H": -0.009, "D": -0.006}, "reaction_energy": {"H": -0.142, "D": -0.1}}}, "electrons_in_HSE06": {"gap of orthorhombic Hf₀.₅Zr₀.₅O₂, eV": 5.57, "start": {"iao_charges": {"H262": -0.2, "H263": 0.45, "Si154": 1.56, "Hf48": 1.63, "O197": -0.79}}, "top": {"iao_charges": {"H262": 0.03, "H263": 0.08, "Si154": 1.82, "Hf48": 1.6, "O197": -0.86}}, "end": {"iao_charges": {"H262": 0.01, "H263": 0.04, "Si154": 1.83, "Hf48": 1.6, "O197": -0.86}}}, "ends_in_HSE06": {"start": [{"atom": "H262", "bonds_angstrom": {"Si154": 1.462}}, {"atom": "H263", "bonds_angstrom": {"O197": 0.961}}, {"atom": "Si154", "bonds_angstrom": {"H262": 1.462, "O237": 1.597, "O141": 1.61, "O242": 1.69}, "bond_angles_degrees": [102.0, 108.3, 109.6, 110.3, 111.7, 114.6]}, {"atom": "Hf48", "bonds_angstrom": {"O128": 1.974, "O118": 2.009, "O241": 2.071, "O107": 2.122, "O197": 2.241, "O250": 2.505}}, {"atom": "O197", "bonds_angstrom": {"H263": 0.961, "Si175": 1.674, "Hf48": 2.241}, "bond_angles_degrees": [105.6, 125.0, 126.2]}], "end": [{"atom": "H262", "bonds_angstrom": {"H263": 0.753}}, {"atom": "H263", "bonds_angstrom": {"H262": 0.753}}, {"atom": "Si154", "bonds_angstrom": {"O141": 1.559, "O237": 1.573, "O242": 1.67, "O254": 1.79}, "bond_angles_degrees": [84.3, 101.1, 110.6, 116.3, 116.7, 124.1]}, {"atom": "Hf48", "bonds_angstrom": {"O128": 1.991, "O197": 2.035, "O118": 2.062, "O241": 2.077, "O107": 2.088}}, {"atom": "O197", "bonds_angstrom": {"Si175": 1.622, "Hf48": 2.035, "Zr42": 2.47}, "bond_angles_degrees": [93.3, 101.8, 123.2]}]}, "near_atoms_in_HSE06_angstrom": {"start": {"H263": [2.58, -1.96, -0.16], "H262": [-0.08, 0.07, -0.42], "Si154": [-1.44, 0.01, 0.13], "O240": [0.53, -0.49, 2.07], "O237": [-1.79, 1.39, 0.84], "O141": [-1.7, -1.25, 1.1], "O197": [1.91, -2.06, -0.84], "Si166": [-0.44, -1.8, 1.95], "O242": [-2.51, -0.29, -1.14], "O196": [-1.29, 2.19, -1.57], "O250": [-0.38, -1.98, -1.7], "Si175": [0.48, -2.91, -0.67], "O193": [0.19, -2.92, 0.92], "Hf48": [1.58, -0.68, -2.57], "O128": [0.28, 0.62, -3.31], "O239": [2.25, 2.75, 0.05], "Si159": [-2.14, 2.62, -0.17], "O241": [2.85, 0.32, -1.28], "O211": [2.98, -0.65, 2.79], "O135": [-3.58, 2.39, -0.82], "Si169": [-4.11, -0.78, -1.11], "O254": [-4.78, -1.03, 0.28], "O132": [0.76, -4.29, -1.47], "O118": [1.96, -2.35, -3.62], "O97": [-0.73, -1.66, -4.56], "O209": [-3.97, -1.06, 2.75], "O107": [2.92, -0.02, -4.08], "Si162": [-4.77, -1.91, 1.64], "Zr42": [2.48, -4.35, -2.81], "O199": [2.87, 5.04, -1.3], "O210": [4.98, -2.07, 2.02], "O243": [4.06, -3.73, -1.87], "O130": [2.87, 5.24, -3.81], "Zr31": [4.82, -5.32, -5.66]}, "top, those over 0.1 Å from the start": {"H263": [0.0, 0.0, 0.0], "H262": [-0.33, 0.28, -0.63], "Si154": [-2.05, -0.13, 0.39], "O237": [-1.96, 1.33, 0.93], "O141": [-1.75, -1.39, 1.24], "O197": [1.4, -1.86, -1.11], "Si166": [-0.37, -1.89, 1.98], "O196": [-1.29, 2.1, -1.52], "O250": [-1.07, -2.46, -1.43], "Si175": [0.29, -2.96, -0.71], "Hf48": [1.71, -0.67, -2.64], "O239": [2.19, 2.49, 0.04], "O241": [3.09, 0.23, -1.39], "O254": [-4.38, -0.91, 0.43], "O118": [1.94, -2.34, -3.8], "O209": [-3.92, -1.06, 2.89], "O107": [2.99, -0.02, -4.2], "Si162": [-4.67, -1.89, 1.73], "Zr42": [2.38, -4.26, -2.87], "O199": [2.93, 4.8, -1.14], "O210": [5.05, -1.95, 1.95], "O130": [2.75, 5.24, -3.7]}, "end, those over 0.1 Å from the start": {"H263": [0.69, 0.03, -0.39], "H262": [0.17, 0.24, -0.89], "Si154": [-2.44, -0.28, 0.48], "O237": [-1.99, 1.16, 0.91], "O141": [-1.72, -1.48, 1.18], "O197": [1.75, -2.28, -1.35], "Si166": [-0.31, -1.85, 1.9], "O242": [-2.58, -0.38, -1.18], "O196": [-1.31, 2.05, -1.52], "O250": [-0.81, -2.3, -1.54], "Si175": [0.43, -3.02, -0.77], "O193": [0.35, -2.9, 0.86], "Hf48": [1.66, -0.7, -2.64], "O128": [0.24, 0.52, -3.31], "O239": [2.13, 2.36, 0.07], "Si159": [-2.19, 2.44, -0.15], "O241": [3.05, 0.15, -1.36], "O135": [-3.63, 2.22, -0.8], "Si169": [-4.18, -0.84, -1.21], "O254": [-4.13, -0.85, 0.48], "O132": [0.65, -4.48, -1.49], "O118": [1.86, -2.3, -3.93], "O97": [-0.82, -1.74, -4.55], "O209": [-3.85, -1.02, 2.91], "Si162": [-4.59, -1.89, 1.79], "Zr42": [2.31, -4.14, -2.86], "O199": [2.92, 4.65, -1.02], "O210": [5.13, -1.85, 1.89], "O243": [4.0, -3.93, -1.92], "O130": [2.66, 5.25, -3.59]}}, "other_routes_in_r²SCAN": ["Its top lies 0.14 eV under the given one's.", "Its top lies 0.07 eV over the given one's."], "run_times": ["r²SCAN relaxation in our DFT code (261 atoms): 148 s on 16 vCPUs (AMD EPYC).", "r²SCAN single point with a search for lower states in our DFT code, 4 runs (261 to 262 atoms): 239 to 554 s each on 16 vCPUs (AMD EPYC, Intel Xeon).", "sketches of the reaction's routes from a model of springs: 4 s on 2 vCPUs (AMD EPYC).", "searches for saddles and their ends with a learned potential, and not DFT (262 atoms): 75 s on one shared H100.", "r²SCAN single point in our DFT code, 4 runs (262 atoms): 78 to 144 s each on 16 vCPUs (AMD EPYC, Intel Xeon).", "r²SCAN relaxation of a reaction's end in our DFT code, 8 runs (262 atoms): 171 to 1,093 s each on 16 vCPUs (AMD EPYC, Intel Xeon, Intel Xeon 6975P-C).", "r²SCAN elastic band in our DFT code, 3 runs (262 atoms): 2,062 to 3,233 s each on 16 vCPUs (AMD EPYC, Intel Xeon).", "HSE06 relaxation in our DFT code (261 atoms): 552 s on 16 vCPUs (AMD EPYC).", "HSE06 single point with a search for lower states in our DFT code (261 atoms): 51 s on one H200.", "HSE06 relaxation of a reaction's end in our DFT code, 2 runs (262 atoms): 634 to 679 s each on 16 vCPUs (AMD EPYC, Intel Xeon).", "HSE06 elastic band in our DFT code (262 atoms): 8,636 s on 32 vCPUs (Intel Xeon).", "HSE06 single point with a search for lower states in our DFT code, 3 runs (262 atoms): 54 to 58 s each on one H100.", "HISS single point with a search for lower states in our DFT code, 4 runs (261 to 262 atoms): 70 to 99 s each on one H100.", "r²SCAN displacements of hydrogen in our DFT code, 3 runs (262 atoms): 409 to 605 s each on 16 vCPUs (AMD EPYC, Intel Xeon)."]}